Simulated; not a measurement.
{"formula": "MnTi6S12", "space_group": "C2/m", "property": "relaxed structure and formation energy", "method": {"name": "r²SCAN", "program": "dft", "known_error": "On magnetic metals in our tests, it missed measured formation enthalpies by 0.08 eV per atom and volumes by 2% on average. Its competing phases and elements may have used any of our builds. Put on one zero, their energies agreed within 0.13 meV per atom in nine of ten, but about one magnetic run in fifty ended in another state."}, "notes": ["A learned potential took the relaxation's first steps, and DFT finished it. No distortion of lower symmetry was looked for, except any that an order of spins or orbitals brings, so the crystal may be unstable against one.", "The hull is built from a list of measured and predicted phases of these elements, in the same method. Most of those were relaxed by a learned potential and then loosely by DFT, which in a few left the potential's cell as it was.", "In our tests the cohesive energies of 22 transition metals missed by 0.4 eV per atom on average, and a compound carries its elements' errors in proportion.", "The states at the Fermi level are averaged over about 0.1 eV.", "A label such as Ti1 counts that element's sites, in the structure's order.", "The formation energy is relative to antiferromagnetic δ-Mn (lower in r²SCAN than its usual form), ω-Ti (lower in r²SCAN than its usual form) and orthorhombic S₈.", "Our list of phases has no other structure of this formula, so none was compared.", "Without a U, r²SCAN can turn an insulating sulfide or selenide with moments into a metal, as r²SCAN did GaV₄S₈ in our tests, though most such metals had no gap in HSE06 either.", "r²SCAN can give a metal moments that are too large, or that the real one lacks, and can choose the wrong order."], "caution": "Some of these results are doubtful; see the notes after them.", "values": {"formation_energy_eV_per_atom": -1.508, "energy_above_hull_meV_per_atom": 0, "cohesive_energy_eV_per_atom": 5.02, "band_gap_eV": 0.0, "states_at_fermi_level_per_eV_per_atom": 0.38, "unenhanced_sommerfeld_coefficient_mJ_per_K2_per_mol_of_atoms": 0.89, "density_g_per_cm3": 3.32, "volume_Å3_per_atom": 19.13, "magnetic_order": "ferromagnetic", "kind_of_order_is_decided_in_this_method": false, "net_moment_μB_per_formula_unit": 3.51, "dimensions_of_bonding": 3, "is_polar": false, "nearest_neighbours_Å": {"Ti–S": 2.39, "Mn–S": 2.52}, "neighbours": {"Mn": "6 S at 2.52 Å and 2 Ti at 3.10 Å [MnS₆ octahedron, angles 85 to 95°]", "Ti1": "6 S (1 at 2.39, 2 at 2.40 and 3 at 2.49 Å) and 1 Mn at 3.10 Å [TiS₆ octahedron, angles 86 to 93°]", "Ti2": "6 S at 2.41 to 2.47 Å [TiS₆ octahedron]", "S1 and S4": "3 Ti at 2.44 to 2.49 Å and 1 Mn at 2.52 Å", "S2 and S3": "3 Ti at 2.39 to 2.43 Å"}, "shortest_distances_of_other_pairs_Å": {"Ti–Ti": 3.36}, "lowest_mixture_of_other_formulas": [{"formula": "MnTi4S8", "space_group": "C2/m", "share_of_atoms": 0.684, "formation_energy_eV_per_atom": -1.513, "structure_is_by_analogy": true}, {"formula": "TiS2", "space_group": "P-3m1", "share_of_atoms": 0.316, "formation_energy_eV_per_atom": -1.498, "structure_is_from": "the Materials Project"}], "energy_above_that_mixture_meV_per_atom": 0}, "structure": {"cell": {"a": 13.29, "b": 10.269, "c": 5.935, "beta": 116.19}, "sites": [["Mn", "2a", 0, 0, 0], ["Ti", "4i", 0.2603, 0, 0.2589], ["Ti", "8j", 0.2483, 0.3334, 0.2547], ["S", "4i", 0.1313, 0, 0.4617], ["S", "4i", 0.3695, 0, 0.0293], ["S", "8j", 0.129, 0.3313, 0.4637], ["S", "8j", 0.1321, 0.1657, 0.9662]], "relaxed_in": "r²SCAN", "before_relaxation": {"source": "a guess, made by putting other elements into another crystal's structure, and relaxing or resizing it with learned potentials", "space_group": "C2/m", "cell": {"a": 13.326, "b": 10.226, "c": 5.915, "beta": 116}, "sites": [["Mn", "2a", 0, 0, 0], ["Ti", "4i", 0.2591, 0, 0.2558], ["Ti", "8j", 0.2496, 0.3334, 0.2569], ["S", "4i", 0.1299, 0, 0.4622], ["S", "4i", 0.3688, 0, 0.0283], ["S", "8j", 0.1294, 0.3323, 0.4636], ["S", "8j", 0.1318, 0.167, 0.9661]]}}, "notes_on_the_results": {"notes": ["Through its 6 S, Mn shares faces with 2 Ti, and corners with 12 Ti. Through its 6 S, Ti1 shares a face with 1 Mn, and edges with 6 Ti. Through its 6 S, Ti2 shares edges with 6 Ti, and corners with 3 Mn.", "The relaxed crystal is itself among the listed phases, one built by analogy with a form of AgTi₆S₁₂.", "The magnetic order is undecided, since the lowest states are too close to rank with confidence."]}, "run_times": {"relaxation_and_ground_state": ["The learned potential PET-OMat, first guess at the structure, which DFT may not use (19 atoms): 9 s on 4 vCPUs (AMD EPYC).", "r²SCAN single point (19 atoms, 32 k-points, spin-polarised): 21 s on 4 vCPUs (AMD EPYC).", "r²SCAN single point, 15 runs (spin-polarised): from 13 s (19 atoms, 144 k-points, light settings) to 6.0 min (76 atoms, 176 k-points) on 16 vCPUs, summing to 16 min.", "r²SCAN relaxation, 3 runs (spin-polarised): from 23 s (19 atoms, 147 k-points, 7 steps) to 2.1 min (76 atoms, 40 k-points, 4 steps) on 16 vCPUs (AMD EPYC), summing to 3.6 min.", "r²SCAN single point with band energies, 2 runs (19 atoms, 704 k-points, spin-polarised): 86 s (bands at 63 k-points) and 1.9 min (bands at 198 k-points) on 16 vCPUs (AMD EPYC).", "Together these used 6.3 vCPU-hours."]}}